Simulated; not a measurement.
{"formula": "Na3Si17", "space_group": "Fd-3m", "property": "sound speeds, the Debye temperature, and rough estimates of the thermal conductivity", "method": {"name": "Christoffel's equation for sound, starting from the crystal as relaxed in PBEsol", "program": "dft", "in_general": "The elastic constants, from strained cells in the ground state's own method, give the speeds and the Debye temperature. Cahill's model gives the conductivity of a glass, and Slack's formula a rough one for the crystal, with no scattering calculated and the anharmonicity guessed from Poisson's ratio. In our test on 51 measured crystals, with r²SCAN's elastic constants, Slack's was typically off by a factor of 2.6, either way. The ground state's own program gives the stresses. Our own scripts fit the elastic constants to them, and apply the published formulas."}, "caution": "Some of these results are doubtful; see the notes after them.", "values": {"longitudinal_sound_speed_of_a_polycrystal_in_km/s": null, "shear_sound_speed_of_a_polycrystal_in_km/s": null, "Debye_mean_of_the_sound_speeds_in_km/s": null, "highest_sound_speed_in_any_direction_in_km/s": null, "lowest_sound_speed_in_any_direction_in_km/s": null, "acoustic_impedance_of_a_polycrystal_in_MRayl": null, "Debye_temperature_from_the_elastic_constants_in_K": null, "least_lattice_thermal_conductivity_at_300_K_by_Cahill's_model_in_W/(m_K)": null, "lattice_thermal_conductivity_at_300_K_by_Slack's_formula_in_W/(m_K)": null}, "structure": {"origin_choice": 2, "cell": {"a": 14.687}, "sites": [["Na", "8a", 0.125, 0.125, 0.125], ["Na", "16d", 0.5, 0.5, 0.5], ["Si", "8b", 0.375, 0.375, 0.375], ["Si", "32e", 0.282, 0.282, 0.282], ["Si", "96g", 0.0675, 0.0675, 0.8713]], "relaxed_in": "PBEsol", "starting_structure": "a measured one from the Crystallography Open Database"}, "notes_on_the_results": {"notes": ["Sound, from the elastic constants by the DFT code's PBEsol: there are no speeds to give.", "Stiffness: a strain of about 2% moves atoms by up to 0.40 Å, too far for the stresses to be taken as linear in it, so there are no reliable elastic constants. The crystal is very soft along that motion, or unstable. Atoms of the site Na1 move furthest, one of them roughly along b, under the strain ε₂ = +2%, ε₅ = −3%.", "A linear fit to the stresses all the same gives, in GPa, C₁₁ = 137, C₁₂ = 49.3, C₄₄ = 44.3 (atoms relaxed under strains of about 2%). Hill's mean of those gives a bulk modulus of 78.6 GPa and a shear modulus of 44.2 GPa. These numbers may be far off, and don't count as results."]}, "run_times": {"this_calculation": ["PBEsol relaxation in a fixed cell for the elastic constants, 2 runs (40 atoms, 7×7×7 k-mesh): 85 s (7 steps) and 2.8 min (11 steps) on 16 vCPUs (AMD EPYC)."]}}